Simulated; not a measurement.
{"formula": "MnGa2Br6Cl2", "space_group": "C2/m", "property": "electric field gradients and quadrupole couplings", "method": {"name": "r²SCAN+U+rVV10 (U = 1.7 eV on Mn)", "program": "dft", "known_error": "In our tests on 74 crystals, none a known magnet or with a U, 83 quadrupole couplings lay typically 10% from the measured ones, but small ones can be far off, and in four salts with nearly degenerate d orbitals Fe's Mössbauer splittings were mostly 1.6 to 3 times too large."}, "notes": ["The gradients are for atoms at rest. Vzz is the tensor's principal value of largest size. A coupling is the size of eQVzz/h, for the isotope's tabulated quadrupole moment Q (Stone, IAEA, INDC(NDS)-0833, 2021). A site's number counts its element's sites in the structure's order.", "The gradients are those of the magnetic state, whose order, uneven filling of the orbitals or slight distortion can give a site a gradient or an asymmetry that the structure's symmetry forbids. Where it makes a site's atoms differ, the largest is given. An NQR line leaves out the hyperfine field of that order, which would split it.", "The remaining notes are on the crystal's structure and ground state.", "In our tests on five chlorides and bromides, the gap in r²SCAN with a U was up to 1.5 eV too narrow.", "r²SCAN+U+rVV10 can choose the wrong magnetic order, or give one to a crystal that really has none."], "values": {"sites": {"Mn": {"Vzz_1e21_V_per_m2": 0.81, "asymmetry": 0.78, "isotope": "55Mn", "quadrupole_coupling_size_MHz": 6.45, "highest_NQR_line_MHz": 1.77}, "Ga": {"Vzz_1e21_V_per_m2": -4.35, "asymmetry": 0.18, "isotope": "69Ga", "quadrupole_coupling_size_MHz": 18.0, "highest_NQR_line_MHz": 9.04}, "Br1": {"Vzz_1e21_V_per_m2": 45.4, "asymmetry": 0.04, "isotope": "79Br", "quadrupole_coupling_size_MHz": 339, "highest_NQR_line_MHz": 170}, "Br2": {"Vzz_1e21_V_per_m2": 31.8, "asymmetry": 0.78, "isotope": "79Br", "quadrupole_coupling_size_MHz": 237, "highest_NQR_line_MHz": 130}, "Cl": {"Vzz_1e21_V_per_m2": 16.9, "asymmetry": 0.32, "Vzz_axis": "towards a neighbouring Ga", "isotope": "35Cl", "quadrupole_coupling_size_MHz": 33.4, "highest_NQR_line_MHz": 17.0}}}, "structure": {"cell": {"a": 12.182, "b": 8.9, "c": 6.09, "beta": 96.43}, "sites": [["Mn", "2a", 0, 0, 0], ["Ga", "4i", 0.1989, 0, 0.6393], ["Br", "4i", 0.3835, 0, 0.7519], ["Br", "8j", 0.1017, 0.2056, 0.7689], ["Cl", "4i", 0.1781, 0, 0.2723]], "relaxed_in": "r²SCAN+U+rVV10 (U = 1.7 eV on Mn)", "starting_structure": "a calculated one from the Open Quantum Materials Database"}, "ground_state": {"method": "r²SCAN+U+rVV10", "program": "dft", "energy_above_hull_meV_per_atom": 0, "magnetic_order": "antiferromagnetic"}, "notes_on_the_results": {"notes": ["By Löwdin's projections, Cl's p orbital along the axis of Vzz holds 1.64 electrons, and the two across it 1.91 each on average. These counts move charge from anions to cations, so they compare only between sites with like neighbours, and to about 0.03 electron. In our tests such counts followed large changes of a gradient, but not always those of about 10%."]}, "run_times": {"this_property": ["r²SCAN+U+rVV10 single point with electric field gradients (22 atoms, 72 k-points, spin-polarised): 26 s on 16 vCPUs (AMD EPYC).", "r²SCAN+U+rVV10 single point (22 atoms, 72 k-points, spin-polarised): 36 s on 16 vCPUs (AMD EPYC).", "Together these used 17 vCPU-minutes."]}}